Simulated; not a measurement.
{"formula": "Ni6CuAl3", "space_group": "P2_1/m", "property": "orbital make-up of the electronic states", "method": {"name": "r²SCAN, with Löwdin's projections of the states", "program": "our DFT code", "known_error": "In our tests on 61 crystals, our DFT code and VASP agreed within 0.05 eV on a centre and 1 point on a share nine times in ten, but another choice of orbitals often changes a share by 10 to 60% of itself, and typically moves a centre by 0.1 eV, or by 0.3 for an early metal's d and 0.7 for a metal's p."}, "notes": ["Our DFT code projects the states on free atoms' orbitals, made orthogonal by Löwdin's method, and our own script averages over energy, so counts and shares are approximate.", "A shell's centre is the mean energy of the middle 80% of its filled states, over all its element's atoms, and its marks are the means around their 10% and 90% points. Its count includes its share of the bonds, so a formally empty shell has one too.", "Energies are from the Fermi level, and states are counted down to −12 eV, or −17 for Al 3p. A shell may have gaps between its marks, so its centre is a mean and needn't be a level. Weight in a distant band can pull a mark far out, and the centre too.", "Densities of states are of both spins, and are converged to about 5%, except beside narrow peaks and in dips. Those at the Fermi level are averaged over about 0.1 eV, so beside a steep edge they take in its tail.", "The rest of the states lies in shells that aren't named, such as most elements' outer s, or in no orbital, as between the atoms. Most metals' empty p shells aren't projected on, so their neighbours' counts and shares take in part of that weight."], "structure": {"cell": {"a": 6.705, "b": 4.093, "c": 8.862, "beta": 112.1}, "sites": [["Ni", "2e", 0.0149, 0.25, 0.1757], ["Ni", "2e", 0.017, 0.25, 0.6826], ["Ni", "2e", 0.2162, 0.25, 0.4757], ["Ni", "2e", 0.4178, 0.25, 0.279], ["Ni", "2e", 0.6158, 0.25, 0.0764], ["Ni", "2e", 0.8105, 0.25, 0.8686], ["Cu", "2e", 0.6136, 0.25, 0.5732], ["Al", "2e", 0.2061, 0.25, 0.9841], ["Al", "2e", 0.4245, 0.25, 0.7776], ["Al", "2e", 0.8295, 0.25, 0.3833]], "relaxed_in": "r²SCAN", "starting_structure": "a calculated one from the Alexandria database"}, "values": {"filled_shells": {"Ni 3d": {"electrons_per_atom": 8.9, "centre_eV": -1.97, "lower_mark_eV": -3.8, "upper_mark_eV": -0.6}, "Cu 3d": {"electrons_per_atom": 9.7, "centre_eV": -3.09, "lower_mark_eV": -4.4, "upper_mark_eV": -1.3}, "Al 3p": {"electrons_per_atom": 2.5, "centre_eV": -4.34, "lower_mark_eV": -7.9, "upper_mark_eV": -1.3}}, "states_at_the_fermi_level_per_eV_per_atom": 0.52, "mean_states_per_eV_per_atom_in_ranges_from_the_fermi_level": {"−1.5 to 0 eV": 1.59, "−0.3 to 0 eV": 0.72, "0 to 0.3 eV": 0.43, "0 to 1.5 eV": 0.37}, "shares_at_the_fermi_level_percent": {"Ni 3d": 72, "Al 3p": 13, "Cu 3d": 3, "the rest": 12}, "states_at_the_fermi_level_per_eV_per_atom_of_its_element": {"Ni 3d": 0.63, "Cu 3d": 0.15, "Al 3p": 0.23}}, "ground_state": {"method": "r²SCAN", "program": "our DFT code", "energy_above_hull_meV_per_atom": 51, "magnetic_order": "none"}, "notes_on_the_results": {"notes": ["Within 1.5 eV of the Fermi level the density of states, per eV and atom and averaged over about 0.1 eV, is highest (2.45) at −1.40 eV. Within 1.5 eV of the Fermi level it is lowest (0.30) at the upper end of that range."]}, "run_times": {"this_property": ["Our DFT code, r²SCAN single point with density of states (20 atoms, 270 k-points, 1,408-point k-mesh for the density of states): 74 s on 16 vCPUs (AMD EPYC)."]}}